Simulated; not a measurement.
{"formula": "CuInSe2", "space_group": "I-42d", "property": "the elastic constants, and the bulk, shear and Young's moduli", "method": {"name": "small strains, starting from the crystal as relaxed in revTPSS", "program": "VASP 6.6.1", "run_in": "revTPSS", "as_run": ["VASP strained the relaxed crystal, in revTPSS."], "in_general": "The cell is strained slightly along each independent direction, its atoms are relaxed, and the elastic constants are read from the stresses, in the ground state's own method and magnetic order. The moduli are Hill's means for a dense polycrystal at 0 K. They say how a perfect crystal gives at first, and nothing of when it yields or breaks. Our DFT code, VASP or ABINIT gives the forces and stresses, and our own scripts fit the constants to them. Outside our DFT code they also relax the atoms, and they correct VASP's stress for its cutoff."}, "notes": ["VASP strained the relaxed crystal, in revTPSS."], "structure": {"cell": {"a": 5.797, "c": 11.677}, "sites": [["Cu", "4a", 0, 0, 0], ["In", "4b", 0, 0, 0.5], ["Se", "8d", 0.2182, 0.25, 0.125]], "relaxed_in": "revTPSS", "starting_structure": "a measured one from the Crystallography Open Database"}, "values": {"bulk_modulus_in_GPa": 59, "shear_modulus_in_GPa": 20, "Young's_modulus_in_GPa": 55}, "notes_on_the_results": {"notes": ["Elastic constants in GPa (atoms relaxed under strains of about 2%, x along a and y in the plane of a and b): C₁₁ = 74.2, C₁₂ = 50.7, C₁₃ = 51.0, C₃₃ = 75.6, C₄₄ = 29.1, C₆₆ = 28.9.", "A polycrystal, by Hill's mean: bulk modulus 58.8 GPa, shear modulus 20.3 GPa, Young's modulus 54.6 GPa, Poisson's ratio 0.35."]}, "run_times": {"this_calculation": ["The learned potential PET-OMat, finite-difference Hessian to precondition DFT's relaxation, 4 runs (8 atoms): 10 to 11 s each on 4 vCPUs (Intel Xeon), summing to 42 s.", "VASP, revTPSS relaxation in a fixed cell for the elastic constants, 4 runs (8 atoms, 12×12×12 k-mesh): from 15 min to 32 min (both of those: 3 steps) on 32 vCPUs, summing to 94 min.", "Together these used 50 vCPU-hours."]}}